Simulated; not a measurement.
{"formula": "LaGa3Ge", "space_group": "Cmcm", "property": "plasma frequency and Fermi velocity", "method": {"name": "r²SCAN", "program": "The DFT code and BoltzTraP2 26.3.1", "known_error": "In our tests on 28 metals, its plasma frequencies missed the measured ones by 13% in the median and were mostly too high, most of all in the magnets Fe and FeSn, at 1.7 and 2.6 times the measured."}, "notes": ["BoltzTraP2 interpolated the bands from 2964 irreducible k-points. The sums over the Fermi surface are at 300 K, without spin–orbit coupling. The plasma frequency is Drude's, unscreened. All electrons are taken to have one mean free path λ, which isn't calculated. Correlations that make electrons heavier are left out."], "values": {"plasma_frequency_eV": 4.95, "rms_fermi_velocity_1e5_m_per_s": 7.22, "resistivity_times_mean_free_path_1e-16_ohm_m2": 15.7, "lowest_plasma_frequency_eV": 4.42, "highest_plasma_frequency_eV": 5.8, "resistivity_times_mean_free_path_along_best_axis_1e-16_ohm_m2": 11.7, "resistivity_times_mean_free_path_along_worst_axis_1e-16_ohm_m2": 19.7}, "structure": {"cell": {"a": 6.023, "b": 11.247, "c": 6.2}, "sites": [["La", "4c", 0, 0.2449, 0.25], ["Ga", "4c", 0, 0.6096, 0.25], ["Ga", "8e", 0.2236, 0, 0], ["Ge", "4c", 0, 0.8341, 0.25]], "relaxed_in": "r²SCAN", "starting_structure": "a calculated one from the Alexandria database"}, "ground_state": {"method": "r²SCAN", "program": "dft", "energy_above_hull_meV_per_atom": 97, "magnetic_order": "none"}, "notes_on_the_results": {"notes": ["The plasma frequency is 5.80 eV along c, 4.51 along a and 4.42 along b, with a root mean square of 4.95. On their own k-mesh, these sums have 0.38 states per eV and atom at the Fermi level.", "The resistivity times λ is 11.7 × 10⁻¹⁶ Ω m² along c, 18.3 along b and 19.7 along a, with a harmonic mean of 15.7."]}, "run_times": {"this_property": ["r²SCAN single point with band energies, 10 runs (10 atoms, 240 k-points): from 7 s (bands at 72 k-points) to 48 s (bands at 1,482 k-points) on 16 vCPUs (AMD EPYC), summing to 3.8 min.", "BoltzTraP2, band interpolation and Boltzmann transport, 5 runs (10 atoms): from 8 s (5 bands, 72 irreducible k-points) to 79 s (6 bands, 2,964 irreducible k-points) on 4 vCPUs (AMD EPYC), summing to 2.0 min.", "Together these used 69 vCPU-minutes."]}}